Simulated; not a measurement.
{"series": "Exchange of hydroxide, oxide or water for C₂H₆O₂, to give Hf(IV) with 1 × ethylene glycol, at a net charge of q", "what_changes": "the net charge q, by protons", "about": "These values are gathered from the members' own records, and the series may have further members that aren't given here. A pair of members is compared in the methods that have both. The methods disagree on it if two put it in opposite orders, each by more than any stated margin, and it's otherwise too close to tell if one is within that margin. Signs are counted likewise. A percentage is null where the mean size is within the margin. Agreement between methods doesn't show that they're right.", "quantities": [{"quantity": "log₁₀ K of exchange, with 12 outer waters", "methods_and_checks": ["Single points in def2-TZVPD and SMD water, with any CCSD(T) in a local approximation (DLPNO) and near its basis limit, on B3LYP-D4's structures and vibrations of the lowest forms that a learned potential proposed, at 25 °C. Any CCSD(T) has ωB97M-V's outer waters. All methods share their arrangements, which scatter by about 6 kJ/mol a solute, so small differences between members may be chance. We found too few measured constants of this sort to check it. As a rough guide, this is the check of our binding constants. Against 553 binding constants that were measured, or follow from measured constants, ωB97M-V's values with 12 outer waters were 2.5 powers of ten off on average (50% of their mean size), with a mean error of +1.8."], "members": [{"member": "q = +2", "note": "[Hf(OH)₂(H₂O)₆]²⁺ + C₂H₆O₂ ⇌ [Hf(C₂H₅O₂)(OH)(H₂O)₆]²⁺ + H₂O.", "ωB97M-V": 0.8, "PBE0-D3(BJ)": 1.0, "r²SCAN-D4": 0.1, "CCSD(T)": 1.0}, {"member": "q = 0", "note": "[Hf(OH)₄(H₂O)₂] + C₂H₆O₂ ⇌ [Hf(C₂H₅O₂)(OH)₃(H₂O)] + 2 H₂O.", "ωB97M-V": 2.0, "PBE0-D3(BJ)": 2.8, "r²SCAN-D4": 2.2, "CCSD(T)": 2.6}, {"member": "q = −2", "note": "[Hf(OH)₆]²⁻ + C₂H₆O₂ ⇌ [Hf(C₂H₅O₂)(OH)₅]²⁻ + H₂O. Its record lists a doubt.", "ωB97M-V": 1.3, "PBE0-D3(BJ)": 1.6, "r²SCAN-D4": 1.7, "CCSD(T)": 1.2}], "agreement": {"margin": 0.5, "all methods": {"on_each_member's_sign": {"agree": 2, "disagree": 0, "too_close_to_tell": 1}, "on_each_pair's_order": {"agree": 1, "disagree": 0, "too_close_to_tell": 2}}, "PBE0-D3(BJ) against ωB97M-V": {"on_each_member's_sign": {"agree": 3, "disagree": 0}, "on_each_pair's_order": {"agree": 2, "disagree": 0, "too_close_to_tell": 1}, "mean_difference": 0.433, "mean_absolute_difference_as_percent_of_the_mean_size": 31.7, "mean_absolute_difference_in_changes_between_members_as_percent_of_their_mean_size": 50.0}, "r²SCAN-D4 against ωB97M-V": {"on_each_member's_sign": {"agree": 2, "disagree": 0, "too_close_to_tell": 1}, "on_each_pair's_order": {"agree": 1, "disagree": 0, "too_close_to_tell": 2}, "mean_difference": -0.0333, "mean_absolute_difference_as_percent_of_the_mean_size": 31.7, "mean_absolute_difference_in_changes_between_members_as_percent_of_their_mean_size": 91.7}, "CCSD(T) against ωB97M-V": {"on_each_member's_sign": {"agree": 3, "disagree": 0}, "on_each_pair's_order": {"agree": 2, "disagree": 0, "too_close_to_tell": 1}, "mean_difference": 0.233, "mean_absolute_difference_as_percent_of_the_mean_size": 22.0, "mean_absolute_difference_in_changes_between_members_as_percent_of_their_mean_size": 58.3}}}, {"quantity": "log₁₀ K of exchange, with no outer waters", "methods_and_checks": ["Single points in def2-TZVPD and SMD water, with any CCSD(T) in a local approximation (DLPNO) and near its basis limit, on B3LYP-D4's structures and vibrations of the lowest forms that a learned potential proposed, at 25 °C. Each species' form was chosen by ωB97M-V, allowing for outer waters, and so needn't be its lowest without them, or in another method. We found too few measured constants of this sort to check it. As a rough guide, this is the check of our binding constants. Against 553 binding constants that were measured, or follow from measured constants, ωB97M-V's values with no outer waters were 9.3 powers of ten off on average (185% of their mean size), with a mean error of +9.3."], "members": [{"member": "q = +2", "note": "[Hf(OH)₂(H₂O)₆]²⁺ + C₂H₆O₂ ⇌ [Hf(C₂H₅O₂)(OH)(H₂O)₆]²⁺ + H₂O.", "ωB97M-V": 0.2, "PBE0-D3(BJ)": 0.7, "r²SCAN-D4": 0.5, "LC-ωPBE-D3(BJ)": 0.2, "CCSD(T)": 0.4}, {"member": "q = 0", "note": "[Hf(OH)₄(H₂O)₂] + C₂H₆O₂ ⇌ [Hf(C₂H₅O₂)(OH)₃(H₂O)] + 2 H₂O.", "ωB97M-V": 1.2, "PBE0-D3(BJ)": 1.4, "r²SCAN-D4": 1.1, "LC-ωPBE-D3(BJ)": 1.7, "CCSD(T)": 1.8}, {"member": "q = −2", "note": "[Hf(OH)₆]²⁻ + C₂H₆O₂ ⇌ [Hf(C₂H₅O₂)(OH)₅]²⁻ + H₂O. Its record lists a doubt.", "ωB97M-V": 0.8, "PBE0-D3(BJ)": 1.4, "r²SCAN-D4": 1.6, "LC-ωPBE-D3(BJ)": 0.8, "CCSD(T)": 0.7}], "agreement": {"margin": 0.5, "all methods": {"on_each_member's_sign": {"agree": 2, "disagree": 0, "too_close_to_tell": 1}, "on_each_pair's_order": {"agree": 1, "disagree": 0, "too_close_to_tell": 2}}, "PBE0-D3(BJ) against ωB97M-V": {"on_each_member's_sign": {"agree": 2, "disagree": 0, "too_close_to_tell": 1}, "on_each_pair's_order": {"agree": 2, "disagree": 0, "too_close_to_tell": 1}, "mean_difference": 0.433, "mean_absolute_difference_as_percent_of_the_mean_size": 59.1, "mean_absolute_difference_in_changes_between_members_as_percent_of_their_mean_size": 40.0}, "r²SCAN-D4 against ωB97M-V": {"on_each_member's_sign": {"agree": 2, "disagree": 0, "too_close_to_tell": 1}, "on_each_pair's_order": {"agree": 2, "disagree": 0, "too_close_to_tell": 1}, "mean_difference": 0.333, "mean_absolute_difference_as_percent_of_the_mean_size": 54.5, "mean_absolute_difference_in_changes_between_members_as_percent_of_their_mean_size": 90.0}, "LC-ωPBE-D3(BJ) against ωB97M-V": {"on_each_member's_sign": {"agree": 2, "disagree": 0, "too_close_to_tell": 1}, "on_each_pair's_order": {"agree": 2, "disagree": 0, "too_close_to_tell": 1}, "mean_difference": 0.167, "mean_absolute_difference_as_percent_of_the_mean_size": 22.7, "mean_absolute_difference_in_changes_between_members_as_percent_of_their_mean_size": 50.0}, "CCSD(T) against ωB97M-V": {"on_each_member's_sign": {"agree": 2, "disagree": 0, "too_close_to_tell": 1}, "on_each_pair's_order": {"agree": 1, "disagree": 0, "too_close_to_tell": 2}, "mean_difference": 0.233, "mean_absolute_difference_as_percent_of_the_mean_size": 40.9, "mean_absolute_difference_in_changes_between_members_as_percent_of_their_mean_size": 70.0}}}, {"quantity": "the product's shortest bond from the centre to that ligand, in Å", "methods_and_checks": ["B3LYP-D4 in C-PCM water, with no outer waters. Each species' form was chosen by ωB97M-V, allowing for outer waters, and so needn't be its lowest without them, or in another method."], "members": [{"member": "q = +2", "note": "In [Hf(C₂H₅O₂)(OH)(H₂O)₆]²⁺.", "B3LYP-D4": 1.973}, {"member": "q = 0", "note": "In [Hf(C₂H₅O₂)(OH)₃(H₂O)].", "B3LYP-D4": 2.048}, {"member": "q = −2", "note": "In [Hf(C₂H₅O₂)(OH)₅]²⁻.", "B3LYP-D4": 2.048}]}]}